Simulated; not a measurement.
{"series": "Zr adatoms on faces of Mo", "what_changes": "the face", "about": "These values are gathered from the members' own records, and the series may have further members that aren't given here. A pair of members is compared in the methods that have both. The methods disagree on it if two put it in opposite orders, each by more than any stated margin, and it's otherwise too close to tell if one is within that margin. Signs are counted likewise. A percentage is null where the mean size is within the margin. Agreement between methods doesn't show that they're right.", "quantities": [{"quantity": "barrier for hopping, in the easiest direction, in eV", "methods_and_checks": ["Plane-wave PAW in the DFT code. Sites and paths were searched on a learned potential that was corrected to each member's first method, and were converged in every semilocal one, while any hybrid's values are single points. A barrier for hopping is the highest saddle on the lowest route that was found from the adatom's lowest site to a copy of it, less that site's energy. On flat faces, mostly of metals, r²SCAN+rVV10's barriers have a median error of 26% against 87 measurements, which misses our mark of 20%."], "members": [{"member": "Mo(100)", "note": "Its own record lists a doubt.", "PBEsol": 0.809, "r²SCAN+rVV10": 0.717, "RPBE": 0.807}, {"member": "Mo(110)", "r²SCAN+rVV10": 0.307, "PBEsol": 0.287, "RPBE": 0.272}, {"member": "Mo(211)", "note": "Its own record lists a doubt.", "r²SCAN+rVV10": 0.407, "PBEsol": 0.413, "RPBE": 0.396}], "agreement": {"margin": 0.02, "all methods": {"on_each_member's_sign": {"agree": 3, "disagree": 0}, "on_each_pair's_order": {"agree": 3, "disagree": 0}}, "r²SCAN+rVV10 against PBEsol": {"on_each_member's_sign": {"agree": 3, "disagree": 0}, "on_each_pair's_order": {"agree": 3, "disagree": 0}, "mean_difference": -0.026, "mean_absolute_difference_as_percent_of_the_mean_size": 7.8, "mean_absolute_difference_in_changes_between_members_as_percent_of_their_mean_size": 21.5}, "RPBE against PBEsol": {"on_each_member's_sign": {"agree": 3, "disagree": 0}, "on_each_pair's_order": {"agree": 3, "disagree": 0}, "mean_difference": -0.0113, "mean_absolute_difference_as_percent_of_the_mean_size": 2.3, "mean_absolute_difference_in_changes_between_members_as_percent_of_their_mean_size": 2.9}}}, {"quantity": "adsorption energy, in eV", "methods_and_checks": ["Plane-wave PAW in the DFT code. Sites and paths were searched on a learned potential that was corrected to each member's first method, and were converged in every semilocal one, while any hybrid's values are single points. An adsorption energy is from the clean slab and the free atom, and is negative where the atom binds. Against 26 measured adsorption energies of metal atoms, nearly all on metals, r²SCAN+rVV10's median error is 26% (0.53 eV; always guessing the measured median gives 15%), and it binds too strongly in 21. That misses our mark of 10%."], "members": [{"member": "Mo(100)", "note": "Its own record lists a doubt.", "PBEsol": -7.588, "r²SCAN+rVV10": -6.459, "RPBE": -6.24}, {"member": "Mo(110)", "r²SCAN+rVV10": -5.954, "PBEsol": -6.685, "RPBE": -5.57}, {"member": "Mo(211)", "note": "Its own record lists a doubt.", "r²SCAN+rVV10": -6.46, "PBEsol": -7.292, "RPBE": -6.057}], "agreement": {"margin": 0.02, "all methods": {"on_each_member's_sign": {"agree": 3, "disagree": 0}, "on_each_pair's_order": {"agree": 2, "disagree": 0, "too_close_to_tell": 1}}, "r²SCAN+rVV10 against PBEsol": {"on_each_member's_sign": {"agree": 3, "disagree": 0}, "on_each_pair's_order": {"agree": 2, "disagree": 0, "too_close_to_tell": 1}, "mean_difference": 0.897, "mean_absolute_difference_as_percent_of_the_mean_size": 12.5, "mean_absolute_difference_in_changes_between_members_as_percent_of_their_mean_size": 44.1}, "RPBE against PBEsol": {"on_each_member's_sign": {"agree": 3, "disagree": 0}, "on_each_pair's_order": {"agree": 3, "disagree": 0}, "mean_difference": 1.23, "mean_absolute_difference_as_percent_of_the_mean_size": 17.1, "mean_absolute_difference_in_changes_between_members_as_percent_of_their_mean_size": 25.8}}}]}